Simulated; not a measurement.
{"formula": "CaYAgZn", "space_group": "P4mm", "property": "surface energy and work function", "of": {"face": "(0 0 1)", "terminations": ["Ca, with Zn at 1.95 Å beneath it as cut", "Ag, with Y at 1.73 Å beneath it as cut"]}, "method": {"name": "r²SCAN on a slab", "program": "dft", "known_error": "In our r²SCAN tests, work functions were 0.2 eV too low on average and up to 0.7 (37 faces of 16 crystals), and five elements' mean surface energies within 21% of measurement; compounds' are untested."}, "notes": ["The surface stress is rough: in our test on one face of a metal, it went from 0.8 to 1.9 N/m with the mesh and the thickness.", "The cut breaks 30.5 Ca–Ag (3.25 Å) and 7.6 Ca–Y (3.72 Å) bonds per nm², for the two new faces together.", "The slab's two sides differ, so its energy and stress are their means, and any pair of numbers is in the order of the terminations.", "The slab is bare and stoichiometric. A learned potential (PET-OMat) chose its cut and starting positions, from which r²SCAN relaxed it, with its middle held. A reconstruction may have been missed, and no other thickness was tried."], "values": {"mean_surface_energy_J_per_m2": 0.97, "work_function_eV": [3.16, 4.17], "mean_tensile_surface_stress_averaged_over_directions_N_per_m": 0.7, "outer_atoms_move_out_from_slab_middle_A": [{"Ca": -0.04}, {"Ag": 0.0}]}, "structure": {"cell": {"a": 3.622, "c": 7.307}, "sites": [["Ca", "1a", 0, 0, 0], ["Y", "1a", 0, 0, 0.4904], ["Ag", "1b", 0.5, 0.5, 0.7266], ["Zn", "1b", 0.5, 0.5, 0.2664]], "relaxed_in": "r²SCAN", "starting_structure": "a calculated one from the Alexandria database", "slab": {"atoms": 8, "thickness_A": 14.6, "surface_cell": {"a": 3.62, "b": 3.62, "gamma": 90.0}}}, "ground_state": {"method": "r²SCAN", "program": "dft", "energy_above_hull_meV_per_atom": 35, "magnetic_order": "none"}, "notes_on_the_results": {"notes": ["Another cut of this face gives 1.07 J/m², as the mean of its two sides."]}, "run_times": {"this_property": ["The learned potential PET-OMat, first guess at the structure, which DFT may not use (4 atoms): 10 s on 4 vCPUs (AMD EPYC).", "The learned potential PET-OMat, screening and relaxations of candidate slabs, 3 runs (at most 112 atoms): from 18 s (1 face) to 1.8 min (14 faces) on 16 vCPUs (AMD EPYC), summing to 2.5 min.", "r²SCAN relaxation in a fixed cell, 4 runs (cell with vacuum, 4 steps): from 13 s (16 atoms, 64 k-points) to 53 s (32 atoms, 30 k-points) on 16 vCPUs, summing to 2.2 min.", "r²SCAN relaxation in a fixed cell (8 atoms, 100 k-points, cell with vacuum, 4 steps): 39 s on 4 vCPUs (Intel Xeon).", "r²SCAN single point, 4 runs (cell with vacuum): from 13 s (16 atoms, 121 k-points) to 97 s (32 atoms, 60 k-points) on 16 vCPUs, summing to 3.1 min.", "r²SCAN single point, 6 runs: from 24 s (4 atoms, 2,025 k-points) to 83 s (4 atoms, 2,288 k-points) on 4 vCPUs (Intel Xeon), summing to 5.0 min.", "Together these used 2.5 vCPU-hours.", "These runs were for 5 cuts of its faces together."]}}